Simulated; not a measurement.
{"conductor": "Nb (bcc)", "boundary": "Σ29 (423)[11-2] symmetric tilt boundary", "disorientation_deg": 46.4, "series": ["The resistance of grain boundaries in Nb (bcc): symmetric tilt about [11-2]", "The resistance of the Σ29 (423)[11-2] symmetric tilt boundary in cubic conductors"], "method": "Landauer transmission at zero bias between two semi-infinite perfect crystals, from plane-wave PAW DFT in our DFT code, in r²SCAN, PBEsol and LAK (the meta-GGA of Lebeda, Aschebrock and Kümmel), all on one structure. The junction's potential comes from a slab of 160 atoms, with about 15 Å or more of each crystal, k-points that span 38 Å or more, a Gaussian smearing of 0.1 eV and no search for lower electronic states. Each crystal's potential comes from a bulk run of its own. The plane waves fade out smoothly around 330 eV in r²SCAN, 300 eV in PBEsol and 570 eV in LAK. The conductance per area, G, is averaged over the electrons' energies at 300 K, with the atoms at rest, and is summed over 220 inequivalent k-points in r²SCAN, which the program refined. With G₁ and G₂ the perfect crystals' ballistic conductances, the specific resistance is 1/G − (1/G₁ + 1/G₂)/2, a formula that takes the arriving electrons' directions to be randomised. 1 fΩ m² is 10⁻¹⁵ Ω m². In r²SCAN, PBEsol and LAK we left out the program's second self-consistent run, at 300 K and on refined k-points.", "structure_found_by": "The clean boundary is flat, ordered and at 0 K. 1,309 trials on interatomic potentials, ranked by the learned potential PET-MAD, proposed its forms. r²SCAN relaxed the best in a periodic bicrystal, whose boundaries are about 13 Å apart, and this is the lowest that ended soundly, or the simplest that ties with it. It was then set between two perfect crystals at r²SCAN's lattice, which were held at the offset of that bicrystal's grains, and r²SCAN relaxed the 19 Å between them again, in a slab with about 7 Å or more of each.", "tests": "On 15 ordered grain boundaries in 11 conductors, 25 Å of each crystal in the slab changed the resistance by at most 0.5%. Relaxing a region about 10 Å thicker around each of those boundaries changed its resistance by at most 2%. As a second code, SIESTA with TBtrans repeated 200 of our smaller ordered boundaries in PBEsol, on the same structures and by the same formula. Of those, 95 had a guest, and 183 were drawn at random. It gave no result on 2 more. Our DFT code's whole resistance differed from SIESTA's by a median 1.3%, and by at most 20%.", "lab_check": "This method missed its lab check. As a share of what measured polycrystals show for each boundary crossed, which is itself uncertain by up to twofold, the median resistance of clean coincidence boundaries was about 90% in Al, 20% in Cu and 20% in Ni. Against less certain measurements it was about 50% in Au and 80% in Mo. Aluminium's coherent twin resisted 9 times as much as in its one measurement, in each of two programs. Earlier studies by this method missed too, as real boundaries in bulk metals resisted more than the calculated ones.", "doubts": ["Some of these results are doubtful; see the notes after them."], "results": {"r²SCAN": {"specific_resistance_fOhm_m2": 0.563, "conductance_per_fOhm_m2": 0.9116, "perfect_crystal's_ballistic_conductance_per_fOhm_m2": 1.87, "percent_of_channels_reflected": 51.3, "program's_estimate_of_the_k_sum's_error_in_the_conductance_percent": 0.7}, "PBEsol": {"specific_resistance_fOhm_m2": 0.543, "conductance_per_fOhm_m2": 0.9326, "perfect_crystal's_ballistic_conductance_per_fOhm_m2": 1.89, "percent_of_channels_reflected": 50.7, "program's_estimate_of_the_k_sum's_error_in_the_conductance_percent": 0.7}, "LAK": {"specific_resistance_fOhm_m2": 0.587, "conductance_per_fOhm_m2": 0.8859, "perfect_crystal's_ballistic_conductance_per_fOhm_m2": 1.85, "percent_of_channels_reflected": 52.0, "program's_estimate_of_the_k_sum's_error_in_the_conductance_percent": 0.6}}, "range_across_methods_as_percent_of_their_mean": 7.8, "resistivity_that_one_such_boundary_across_a_line_every_10_nm_would_add_uOhm_cm": {"r²SCAN": 5.63, "PBEsol": 5.43, "LAK": 5.87}, "copper_calculated_likewise": {"boundary": "Σ5 (210)[001] symmetric tilt boundary", "specific_resistance_fOhm_m2": {"r²SCAN": 0.142, "PBEsol": 0.14, "LAK": 0.146}, "this_boundary's_over_that": {"r²SCAN": 4.0, "PBEsol": 3.9, "LAK": 4.0}}, "the_boundary": {"about": "In r²SCAN, for the clean boundary in the periodic bicrystal. A bond joins atoms within 3.99 Å. An atom is disturbed if its neighbours lie, as a root mean square, over a tenth of the shortest bond from their places in either grain.", "lattice_constants_A": [3.303, 3.303, 3.303], "energy_J_m2": 1.09, "excess_volume_A3_per_A2": 0.1, "repeat's_area_A2": 58.8, "the_boundary's_plane_is": "no mirror or glide plane", "disturbed_atoms_per_nm2": 27.2, "net_bonds_missing_per_nm2": 3.4, "shortest_distances_A": {"bicrystal": {"Nb–Nb": 2.51}, "bulk": {"Nb–Nb": 2.86}}}, "its_electrons": {"method": "r²SCAN", "percent_reflected_at_0.15_eV_below_the_Fermi_level_at_it_and_0.15_eV_above": [53, 51, 50], "least_and_most_Bader_charge_e": {"between_the_crystals": {"Nb": [-0.24, 0.16]}, "in_the_lower_crystal": {"Nb": -0.01}}}, "structure": {"repeat_in_the_plane_A": [[8.0917, 0.0, 0.0], [1.3486, 7.2625, 0.0]], "lower_crystal": {"fills_the_heights_below_A": 3.325, "vectors_A": [[-1.3486, -7.2625, 0.0], [8.0917, 0.0, 0.0], [-1.3486, 2.5043, 0.3067]], "atoms_A": [["Nb", 3.77, 5.06, 6.546]]}, "atoms_between_A": [["Nb", 5.123, 1.808, 3.477], ["Nb", 3.776, 4.304, 3.782], ["Nb", 2.424, 6.807, 4.071], ["Nb", 7.817, 2.058, 4.376], ["Nb", 6.47, 4.571, 4.717], ["Nb", 5.116, 7.08, 5.015], ["Nb", 2.418, 2.318, 5.302], ["Nb", 1.068, 4.809, 5.633], ["Nb", 6.478, 0.067, 5.924], ["Nb", 5.118, 2.57, 6.256], ["Nb", 3.745, 5.069, 6.551], ["Nb", 1.061, 0.31, 6.842], ["Nb", 7.836, 2.792, 7.168], ["Nb", 6.484, 5.305, 7.477], ["Nb", 3.756, 0.561, 7.744], ["Nb", 2.377, 3.061, 8.088], ["Nb", 1.047, 5.546, 8.417], ["Nb", 6.494, 0.798, 8.673], ["Nb", 5.108, 3.273, 8.98], ["Nb", 3.695, 5.755, 9.231], ["Nb", 1.049, 1.09, 9.643], ["Nb", 7.863, 3.564, 9.961], ["Nb", 6.474, 6.03, 10.142], ["Nb", 3.737, 1.283, 10.399], ["Nb", 2.314, 3.78, 11.071], ["Nb", 9.084, 6.397, 11.293], ["Nb", 6.485, 1.619, 11.457], ["Nb", 5.064, 3.984, 11.66], ["Nb", 3.669, 6.437, 11.731], ["Nb", 1.129, 1.598, 12.702], ["Nb", 7.969, 4.0, 12.851], ["Nb", 6.653, 6.365, 12.865], ["Nb", 3.899, 1.569, 12.992], ["Nb", 4.243, 6.13, 14.16], ["Nb", 5.571, 3.568, 14.226], ["Nb", 6.89, 1.103, 14.262], ["Nb", 1.502, 5.98, 14.332], ["Nb", 2.719, 3.483, 14.695], ["Nb", 4.346, 0.911, 15.503], ["Nb", 7.002, 5.626, 15.571], ["Nb", 8.32, 3.175, 15.735], ["Nb", 1.546, 0.787, 15.987], ["Nb", 4.243, 5.42, 16.584], ["Nb", 5.692, 2.912, 16.826], ["Nb", 7.055, 0.406, 17.052], ["Nb", 1.591, 5.192, 17.296], ["Nb", 2.899, 2.732, 17.647], ["Nb", 4.311, 0.207, 18.063], ["Nb", 7.053, 4.932, 18.311], ["Nb", 8.394, 2.425, 18.586], ["Nb", 2.948, 7.237, 18.89], ["Nb", 4.291, 4.721, 19.229], ["Nb", 5.681, 2.202, 19.532], ["Nb", 8.394, 6.955, 19.842], ["Nb", 1.621, 4.45, 20.126], ["Nb", 2.962, 1.97, 20.445], ["Nb", 5.669, 6.721, 20.742], ["Nb", 7.031, 4.199, 21.051], ["Nb", 8.376, 1.69, 21.381], ["Nb", 2.973, 6.456, 21.691], ["Nb", 4.324, 3.954, 21.981], ["Nb", 5.673, 1.447, 22.284]], "upper_crystal": {"fills_the_heights_above_A": 22.437, "vectors_A": [[1.3486, 7.2625, 0.0], [-8.0917, 0.0, 0.0], [1.3486, -2.5043, 0.3067]], "atoms_A": [["Nb", 5.67, 2.203, 19.523]]}}, "notes_on_the_results": {"doubts": ["In the transmission's longer slab r²SCAN leaves a force of 0.13 eV/Å on a relaxed atom."]}, "run_times": ["r²SCAN relaxation between two leads, in our DFT code (108 atoms): 140 s on 32 vCPUs (AMD EPYC).", "r²SCAN transmission in our DFT code (160 atoms): 2,657 s on 32 vCPUs (Intel Xeon).", "PBEsol transmission in our DFT code (160 atoms): 1,985 s on 32 vCPUs (AMD EPYC 9755).", "LAK transmission in our DFT code (160 atoms): 2,254 s on 32 vCPUs (AMD EPYC)."]}